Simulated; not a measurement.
{"formula": "Al2CS", "space_group": "I-42d", "property": "Raman spectrum", "method": {"name": "harmonic modes at Γ, from force constants, Born charges and Raman tensors by perturbation theory in r²SCAN, with Placzek's formula for a powder's areas at 532 nm and 300 K, off resonance", "program": "The DFT code, with our own scripts for the modes, their symmetries and their areas", "known_error": "In our tests on 40 insulators, half of 110 measured Raman lines were met within 1.4%, and nine in ten within 7%; the line of largest area was the one that is measured strongest in 8 of 10 crystals (whose spectra we took from memory), and no efficiency was set against a measured one."}, "notes": ["Strongest means of largest area. Widths aren't calculated, and a narrow line may stand taller.", "Only a few kinds of bond are examined in naming a mode's motion, so it may also stretch others.", "The remaining notes are on the crystal's structure and ground state.", "The gap in r²SCAN is typically 20 to 30% too narrow, by our tests."], "caution": "Some of these results are doubtful; see the notes after them.", "structure": {"cell": {"a": 5.015, "c": 9.68}, "sites": [["Al", "8d", 0.1762, 0.25, 0.125], ["C", "4a", 0, 0, 0], ["S", "4b", 0, 0, 0.5]], "relaxed_in": "r²SCAN", "starting_structure": "a calculated one from the Open Quantum Materials Database"}, "values": {"lines_allowed_by_symmetry": 13, "strongest_line_cm-1": 391, "strongest_line_percent_of_area": 43, "strongest_line_efficiency_1e-9_per_cm_per_sr": 88, "total_efficiency_1e-9_per_cm_per_sr": 200, "lines": [{"frequency_cm-1": 202, "symmetry": "E", "area_percent_of_strongest": 6, "kinetic_energy_and_motion": "Al 74%, S 24%"}, {"frequency_cm-1": 268, "symmetry": "B1", "area_percent_of_strongest": "<1", "kinetic_energy_and_motion": "S 62%, Al 36%"}, {"frequency_cm-1": 296, "symmetry": "E", "area_percent_of_strongest": 4, "kinetic_energy_and_motion": "Al 67%, S 18%"}, {"frequency_cm-1": 297, "symmetry": "B2", "area_percent_of_strongest": 19, "kinetic_energy_and_motion": "S 52%, Al 37%"}, {"frequency_cm-1": 347, "symmetry": "E", "area_percent_of_strongest": 3, "kinetic_energy_and_motion": "S 55%, Al 42%"}, {"frequency_cm-1": 349, "symmetry": "E", "area_percent_of_strongest": 1, "kinetic_energy_and_motion": "S 70%, Al 29%"}, {"frequency_cm-1": 358, "symmetry": "B2", "area_percent_of_strongest": 2, "kinetic_energy_and_motion": "Al 83%, S 15%"}, {"frequency_cm-1": 365, "symmetry": "B1", "area_percent_of_strongest": 17, "kinetic_energy_and_motion": "Al 61%, S 38%"}, {"frequency_cm-1": 391, "symmetry": "A1", "area_percent_of_strongest": 100, "kinetic_energy_and_motion": "Al 100%"}, {"frequency_cm-1": 656, "symmetry": "E", "area_percent_of_strongest": 27, "kinetic_energy_and_motion": "C 91%; stretches Al–C"}, {"frequency_cm-1": 728, "symmetry": "E", "area_percent_of_strongest": 16, "kinetic_energy_and_motion": "C 76%, Al 24%; stretches Al–C"}, {"frequency_cm-1": 732, "symmetry": "B1", "area_percent_of_strongest": 27, "kinetic_energy_and_motion": "C 97%; stretches Al–C"}, {"frequency_cm-1": 767, "symmetry": "B2", "area_percent_of_strongest": 8, "kinetic_energy_and_motion": "C 75%, Al 25%; stretches Al–C"}], "optical_modes_by_where_symmetry_allows_them": {"Raman": "A1 + 3B1", "Raman and infrared": "3B2 + 6E", "neither Raman nor infrared": "2A2"}, "mean_electronic_permittivity": 6.02}, "ground_state": {"method": "r²SCAN", "program": "dft", "energy_above_hull_meV_per_atom": 0, "magnetic_order": "none"}, "notes_on_the_results": {"notes": ["In the vibration at 391 cm⁻¹, with the largest move of an atom taken as 0.1 Å, the first-order changes of length include +0.05 Å for Al–C (1.95 Å long) and −0.07 Å for Al–S (2.38 Å long).", "With a least direct gap of only 2.07 eV in r²SCAN, the Raman strengths are rough, and in our test a gap of 1.2 eV gave ZnO the wrong strongest line. They grow fast as a gap narrows, so any error in the gap shows in them, and a laser of 2.33 eV that is near the real gap, or above it, gives other strengths, by resonance.", "Polar modes are given at their transverse frequencies, with only the Raman area that is scattered within about 15 cm⁻¹ of those. Their longitudinal and oblique waves scatter at other frequencies, up to 853 cm⁻¹, and are left out of the lines, the total and the shares.", "A separate calculation of its harmonic spectrum, by frozen waves, found no imaginary mode at its own wavevectors."]}, "run_times": {"this_property": ["r²SCAN DFPT Γ-point phonons, permittivity and Born charges with their ground state (8 atoms, 128 k-points, further k-points of its own for the field's response): 12 s on 16 vCPUs (Intel Xeon).", "r²SCAN DFPT Raman tensors and χ⁽²⁾ with their ground state (8 atoms, 5×5×5 k-mesh, 7×7×7 k-mesh for the density and further k-points of its own for the field's response): 26 s on 16 vCPUs (AMD EPYC).", "Together these used 10 vCPU-minutes."]}}